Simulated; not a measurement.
{"property": "formation energy and charge levels of a defect in a 2D semiconductor or insulator", "host": "monolayer WS₂ (2H)", "formula": "WS2", "defect": "In on a site of S", "symbol": "In_S", "series": ["Atoms on a site of S, in monolayer WS₂, with what is put in changing", "Monolayers with In on the site of an anion, with the host changing"], "method": "Plane-wave PAW DFT in our DFT code, on a free-standing monolayer that repeats only in its plane, with no symmetry and no vibrations. r²SCAN+rVV10 made 66 rough relaxations in a cell of 48 sites at one k-point, from different sites, remade bonds, random moves and net spins, and from the lowest neutral shapes among 120 relaxations in the learned potential PET-MAD and in another. r²SCAN+rVV10 relaxed the lowest few at each charge in the main cell of 108 sites at Γ, and HSE06, which has no dispersion here, relaxed the lowest few of those, and each charge's shape at the next. r²SCAN+rVV10 also tried HSE06's lowest. rev-vdW-DF2 relaxed only r²SCAN+rVV10's lowest, or failing that HSE06's. Each of these three functionals has its own lattice, which is held. Forces were brought under 0.025 eV/Å. The charges from −2 to +2 were tried. The screened hybrid is a single point on HSE06's structure. It is r²SCAN with a share of exact exchange that follows the sheet's calculated screening, from 7% at short range to 100% at long range. Spin–orbit coupling is only in the values that name it, which are single points with any moment along the normal. Each listed charge's lowest state in the main cell was tested by our DFT code's search for lower electronic states. A charged cell is corrected to a lone defect by our own form of the dielectric-slab correction (after Komsa and others, Phys. Rev. X 4, 031044), with r²SCAN+rVV10's static polarisabilities and the far atoms' potentials.", "lab_check_and_known_error": "This kind missed its lab check for levels, sites and ionisation energies, and passed it for the type of doping. The levels were measured by tunnelling in Mo and W dichalcogenides on substrates, while these sheets are free, and are themselves uncertain by 0.1 to 0.35 eV. With spin–orbit shifts added, HSE06's one-electron levels missed 21 measured depths by 0.30 eV on average (14% of the gap, against a mark of 10%), mostly by being shallower, and ordered 87% of clearly different pairs rightly. Its charge transition levels missed 12 by 0.29 eV (15%), the screened hybrid's by 0.27 (14%), and both ordered only 55% rightly. HSE06 had the measured type of doping in 24 of 26 cases, and the site, shape or spin in 10 of 14, some of them measured on thicker crystals, and two hosts' ionisation energies missed by 3% on average. Before doubtful measurements were set aside those were 25 of 29, 10 of 15 and, for three hosts, 6%. No formation energy was checked against a measurement. In r²SCAN+rVV10, and mostly in Mo and W dichalcogenides, a cell about twice as large moved formation energies and levels by 0.02 eV on average (under 1% of the mean energy or gap), though a shallow carrier's can move by 0.2. In that functional VASP repeated 49 formation energies to 0.02 eV on average (0.7% of their mean size), and 99 levels to under 0.01 eV (0.3% of the gap). In 59 cases from across this kind, a search with three times the starts found an HSE06 state that was over 0.1 eV lower (4% of a typical gap) at 10 of 195 charges, by up to 0.85 eV, though at none in a Mo or W dichalcogenide.", "definitions": "A defect counts as named while its guests stay near their sites and no other atom leaves its own by most of a bond. Other defects of the same atoms, such as swaps, weren't searched in full. Charge transition levels are thermodynamic, between the lowest shapes and spins found at each charge, and include the weakly screened energy of charging a sheet in vacuum. Of the band gaps, only the screened hybrid's and G₀W₀'s have that energy too, so a level just beyond another method's edge (a negative depth) can be inside a free sheet's gap. The screened hybrid's depths can be a few tenths of an eV too large, as its gap is mostly wider than G₀W₀'s and lacks spin–orbit coupling. A substrate or a dielectric would narrow the gap, and make donors and acceptors shallower. A carrier spreads over the cell if its mean weight on the outer half of the atoms is over 60% of that on all. A charge that is only such a carrier isn't counted, and a method that doesn't hold a charge has no value for its levels. A defect that is positive at mid-gap acts as a donor, and one that is negative as an acceptor, while a neutral one may still be a deep trap. There two charges are given where a level lies within 0.1 eV, and a neutral defect's spread carrier counts as given up. The screening length is 2π times the in-plane polarisability. One-electron levels are Kohn–Sham eigenvalues above that method's valence band, aligned by the far atoms with no charge correction. They're among the ten bands on either side of the last filled one, less those that spread over the cell. Without spin or spin–orbit coupling each holds two electrons. HSE06's solid reservoirs have r²SCAN+rVV10's cells, which are scaled to its own minimum unless they hold layers, chains or molecules. In a limit that is rich in one of the host's elements, the monolayer sets the other's, and no further compound is considered. A method in which the monolayer is unstable against its elements has no such limits. Heights count from the bent sheet, and nearest atoms are in Å from the defect's middle, with z along the normal. Moments are Hirshfeld's. A small v is a vacancy.", "notes": ["At the charge +2, r²SCAN+rVV10 didn't hold a further hole at the defect.", "In r²SCAN+rVV10 the level to the charge -2 lies well inside the conduction band, and isn't listed."], "host_values": {"lattice_constants_Å": {"HSE06": [3.159], "r²SCAN+rVV10": [3.17], "rev-vdW-DF2": [3.173]}, "bonds_in_HSE06_Å": {"W–S": [2.4]}, "band_gap_eV": {"HSE06": 2.36, "screened hybrid": 2.93, "r²SCAN+rVV10": 1.97, "rev-vdW-DF2": 1.86, "r²SCAN+rVV10 with spin–orbit coupling": 1.71, "G₀W₀ from r²SCAN, on HSE06's structure": 2.7}, "valence_band_from_the_vacuum_eV": {"HSE06": -6.11, "screened hybrid": -6.43, "r²SCAN+rVV10": -5.95, "rev-vdW-DF2": -5.93, "r²SCAN+rVV10 with spin–orbit coupling": -5.72}, "static_screening_length_in_r²SCAN+rVV10_Å": 37.7, "formation_energy_eV_per_formula_unit": {"HSE06": -2.74, "r²SCAN+rVV10": -2.55, "rev-vdW-DF2": -2.49}}, "formation_energy_when_neutral_eV": {"from solid In (I4/mmm) and α-S": {"HSE06": 3.41, "r²SCAN+rVV10": 3.42, "rev-vdW-DF2": 3.19}, "on the two limits": "They are lower bounds, since a guest's own compounds with the host's elements may form first, which can raise them by several eV.", "W-rich, with In from solid In (I4/mmm)": {"HSE06": 2.03, "r²SCAN+rVV10": 2.15, "rev-vdW-DF2": 1.95}, "S-rich, with In from solid In (I4/mmm)": {"HSE06": 3.41, "r²SCAN+rVV10": 3.42, "rev-vdW-DF2": 3.19}}, "charge_with_the_Fermi_level_at_mid_gap": {"HSE06": "0", "screened hybrid": "0", "r²SCAN+rVV10": "0", "rev-vdW-DF2": "0"}, "charges_stable_within_the_gap": {"HSE06": [1, 0, -1], "screened hybrid": [1, 0, -1]}, "charge_transition_levels": [{"transition": "(+1/0)", "from_the_vacuum_eV": {"HSE06": -5.26, "screened hybrid": -5.32, "r²SCAN+rVV10": -5.31, "rev-vdW-DF2": -5.31, "r²SCAN+rVV10 with spin–orbit coupling": -5.31}, "above_the_valence_band_eV": {"HSE06": 0.85, "screened hybrid": 1.11, "r²SCAN+rVV10": 0.64, "rev-vdW-DF2": 0.62, "r²SCAN+rVV10 with spin–orbit coupling": 0.41}, "below_the_conduction_band_eV": {"HSE06": 1.51, "screened hybrid": 1.81, "r²SCAN+rVV10": 1.34, "rev-vdW-DF2": 1.25, "r²SCAN+rVV10 with spin–orbit coupling": 1.3}}, {"transition": "(0/-1)", "from_the_vacuum_eV": {"HSE06": -4.18, "screened hybrid": -4.22, "r²SCAN+rVV10": -4.23, "rev-vdW-DF2": -4.23, "r²SCAN+rVV10 with spin–orbit coupling": -4.22}, "above_the_valence_band_eV": {"HSE06": 1.93, "screened hybrid": 2.21, "r²SCAN+rVV10": 1.72, "rev-vdW-DF2": 1.7, "r²SCAN+rVV10 with spin–orbit coupling": 1.5}, "below_the_conduction_band_eV": {"HSE06": 0.43, "screened hybrid": 0.72, "r²SCAN+rVV10": 0.25, "rev-vdW-DF2": 0.17, "r²SCAN+rVV10 with spin–orbit coupling": 0.21}}], "agreement_of_the_methods": "HSE06, r²SCAN+rVV10 and rev-vdW-DF2 agree on the sign of the formation energy from the elements, and span 0.23 eV, or 7% of the largest. HSE06, screened hybrid, r²SCAN+rVV10 and rev-vdW-DF2 agree on its charge at mid-gap. From the vacuum, the 4 functionals' (+1/0) levels span 0.06 eV, or 3% of HSE06's gap. From the vacuum, the 4 functionals' (0/-1) levels span 0.05 eV, or 2% of HSE06's gap.", "states": [{"charge": 1, "method": "HSE06", "net_spin_μB": 0, "structure": "One In lies 1.58 Å outwards and 0.05 Å sideways from a site of S, with 3 W at 3.62 and 3.65 (×2) Å.", "Bader_charges_e": ["In +0.69"], "one_electron_levels_in_the_gap_eV": {"HSE06": ["1.60 (×2): empty, 65% on W, 31% on S"], "r²SCAN+rVV10 with spin–orbit coupling": ["0.88 (×2): empty", "1.02 (×2): empty"]}, "charge_correction_eV": 0.89, "nearest_atoms": ["In 0.02 0.00 3.07", "W -0.02 -1.75 -0.12", "W -1.54 0.88 -0.12", "W 1.49 0.88 -0.12", "S 1.51 2.66 1.49", "S -1.55 2.66 1.49", "S 1.51 -2.65 1.49", "S 3.04 0.00 1.49", "S -3.09 0.00 1.49", "S -1.56 -2.65 1.49", "S -0.02 0.00 -1.72"]}, {"charge": 0, "method": "HSE06", "net_spin_μB": 1, "structure": "One In lies 1.33 Å outwards and 0.08 Å sideways from a site of S, with 3 W at 3.42 and 3.44 (×2) Å.", "largest_moments_μB": ["W 0.42", "W 0.35"], "Bader_charges_e": ["In +0.58"], "one_electron_levels_in_the_gap_eV": {"HSE06": ["0.91: up, filled, 65% on W, 31% on S", "1.89: up, empty, 65% on W, 29% on S, 6% on In", "1.96 (×2): down, empty, 63% on W, 30% on S, 6% on In"], "r²SCAN+rVV10 with spin–orbit coupling": ["0.70: filled", "1.23 (×2): empty", "1.36: empty"]}, "nearest_atoms": ["In 0.04 -0.01 2.83", "W -1.53 0.86 -0.09", "W -0.09 -1.77 -0.12", "W 1.50 0.95 -0.13", "S -1.55 2.67 1.50", "S 1.48 -2.65 1.49", "S -3.10 -0.01 1.51", "S 3.03 0.04 1.49", "S 1.51 2.71 1.50", "S -1.60 -2.67 1.51", "S -0.02 0.01 -1.69"]}, {"charge": -1, "method": "HSE06", "net_spin_μB": 2, "structure": "One In lies 1.12 Å outwards from a site of S, with 3 W at 3.27 Å.", "largest_moments_μB": ["W 0.50", "W 0.50", "W 0.50", "In 0.09"], "Bader_charges_e": ["In +0.46"], "one_electron_levels_in_the_gap_eV": {"HSE06": ["0.13: up, filled, 39% on In, 39% on W, 22% on S", "1.16 (×2): up, filled, 65% on W, 29% on S, 6% on In", "0.01: down, filled, 57% on W, 43% on S", "0.50: down, filled, 44% on In, 40% on W, 16% on S", "2.28 (×2): down, empty, 63% on W, 29% on S, 8% on In"], "r²SCAN+rVV10 with spin–orbit coupling": ["0.28: filled", "0.91: filled", "1.03: filled", "1.54: empty", "1.63: empty"]}, "charge_correction_eV": 0.8, "nearest_atoms": ["In 0.00 0.00 2.63", "W 0.00 -1.80 -0.10", "W 1.56 0.90 -0.10", "W -1.56 0.90 -0.10", "S -1.55 2.68 1.51", "S 1.55 -2.68 1.51", "S 3.10 0.00 1.51", "S 1.55 2.68 1.51", "S -3.10 0.00 1.51", "S -1.55 -2.68 1.51", "S 0.00 0.00 -1.65"], "next_states_found": [{"higher_by_eV": {"HSE06": 0.1}, "net_spin_μB": 0, "structure": "One In lies 1.15 Å outwards and 0.16 Å sideways from a site of S, with 3 W at 3.26 and 3.28 (×2) Å."}]}], "run_times": ["r²SCAN+rVV10 single point in our DFT code (48 atoms): 13 s on 4 vCPUs (AMD EPYC).", "r²SCAN+rVV10 rough relaxations of the search, up to eight in turn, in our DFT code, 17 runs (48 atoms): 37 to 2,724 s each on 4 vCPUs (AMD EPYC, Intel Xeon).", "relaxations with a learned potential, and not DFT (48 atoms): 11 s on one shared H100.", "relaxations with the learned potential PET-MAD, and not DFT (48 atoms): 118 s on 16 vCPUs (AMD EPYC).", "r²SCAN+rVV10 single point in our DFT code, 5 runs (108 atoms): 21 to 104 s each on 16 vCPUs (AMD EPYC).", "r²SCAN+rVV10 relaxation in our DFT code, 7 runs (108 atoms): 43 to 987 s each on 16 vCPUs (AMD EPYC).", "HSE06 single point in our DFT code (108 atoms): 15 s on one H200.", "HSE06 relaxation in our DFT code (108 atoms): 16 s on one H100.", "HSE06 relaxation in our DFT code, 8 runs (108 atoms): 10 to 50 s each on one H200.", "HSE06 search for a lower electronic state in our DFT code, 3 runs (108 atoms): 32 to 35 s each on one H200.", "r²SCAN+rVV10 search for a lower electronic state in our DFT code, 4 runs (108 atoms): 214 to 858 s each on 16 vCPUs (AMD EPYC, Intel Xeon).", "screened hybrid single point in our DFT code (108 atoms): 20 s on one H200.", "screened hybrid single point with a search for a lower electronic state in our DFT code, 3 runs (108 atoms): 37 to 75 s each on one H200.", "rev-vdW-DF2 single point in our DFT code (108 atoms): 19 s on 16 vCPUs (AMD EPYC).", "rev-vdW-DF2 relaxation with a search for a lower electronic state in our DFT code, 3 runs (108 atoms): 65 to 152 s each on 16 vCPUs (AMD EPYC).", "r²SCAN+rVV10 spin–orbit single point in our DFT code (108 atoms): 9 s on one H200.", "r²SCAN+rVV10 spin–orbit single point with a search for a lower electronic state in our DFT code, 3 runs (108 atoms): 19 to 35 s each on one H200."]}